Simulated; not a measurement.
{"formula": "LiHfSnS4", "space_group": "Imma", "property": "Mössbauer parameters", "of": {"nucleus": "119Sn"}, "method": {"name": "r²SCAN", "program": "dft", "known_error": "In our tests its isomer shifts missed 27 measured ones by 0.12 mm/s on average, and its splittings were typically a quarter off, and too large for tin(II)."}, "notes": ["The parameters are for atoms at rest. Velocities are for the γ ray of 23.87 keV. The splitting has the sign of eQVzz, for the excited level's tabulated quadrupole moment Q of −132 mb (Stone, IAEA, INDC(NDS)-0833, 2021).", "The isomer shift is against CaSnO₃ or SnO₂, from the density at the nucleus by a straight line that is fitted to the measured shifts of 27 sites. How well it ranks similar crystals hasn't been tested.", "Spin–orbit coupling is left out, which can move the gradients at and beside Hf and Sn. In our tests it moved some heavy elements' by next to nothing, and Bi's in Bi₂Se₃ by over half."], "structure": {"cell": {"a": 7.448, "b": 7.597, "c": 11.005}, "sites": [["Li", "4e", 0, 0.25, 0.625], ["Hf", "4c", 0.25, 0.25, 0.25], ["Sn", "4a", 0, 0, 0], ["S", "8h", 0, 0.017, 0.2428], ["S", "8i", 0.25, 0.25, 0.4802]], "relaxed_in": "r²SCAN", "starting_structure": "a calculated one from the Alexandria database"}, "values": {"sites": {"Sn": {"isomer_shift_mm_per_s": 2.46, "quadrupole_splitting_mm_per_s": -0.19, "Vzz_1e21_V_per_m2": 2.14, "asymmetry": 0.73, "Vzz_axis": "towards a neighbouring S"}}}, "ground_state": {"method": "r²SCAN", "program": "dft", "energy_above_hull_meV_per_atom": 37, "magnetic_order": "none"}, "notes_on_the_results": {"notes": ["By Löwdin's projections, Sn's valence shell holds 1.51 s and 1.80 p electrons, of which the p orbital along the axis of Vzz holds 0.59 electrons, and the two across it 0.60 each on average. These counts move charge from anions to cations, so they compare only between sites with like neighbours, and to about 0.03 electron. In our tests an imbalance of under 0.2 electron followed the gradient poorly. In a few test crystals an s electron was worth about +3.6 mm/s of shift, and a p electron −0.4."]}, "run_times": {"this_property": ["r²SCAN single point with electric field gradients, 2 runs (14 atoms): 8 s (576 k-points) and 14 s (300 k-points) on 16 vCPUs.", "r²SCAN single point (14 atoms, 300 k-points): 7 s on 16 vCPUs (AMD EPYC).", "Together these used 7.7 vCPU-minutes."]}}